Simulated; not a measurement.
{"formula": "Na2HBO2", "space_group": "Cmcm", "property": "relaxed structure and formation energy", "method": {"name": "r²SCAN", "program": "dft", "known_error": "On oxides and halides in our tests, it missed measured formation enthalpies by 0.07 eV per atom and volumes by 1% on average. Its competing phases and elements may have used any of our builds. Put on one zero, their energies agreed within 0.13 meV per atom in nine of ten, but about one magnetic run in fifty ended in another state."}, "notes": ["A learned potential took the relaxation's first steps, and DFT finished it. No distortion of lower symmetry was looked for, except any that an order of spins or orbitals brings, so the crystal may be unstable against one.", "The hull is built from a list of measured and predicted phases of these elements, in the same method. Most of those were relaxed by a learned potential and then loosely by DFT, which in a few left the potential's cell as it was.", "The formation energy is relative to bcc Na, H₂ molecules, α-rhombohedral B and O₂ molecules.", "Our list of phases has no other structure of this formula, so none was compared.", "The gap in r²SCAN is typically 20 to 30% too narrow, by our tests."], "structure": {"cell": {"a": 10.089, "b": 5.584, "c": 4.825}, "sites": [["Na", "8g", 0.1592, 0.1859, 0.25], ["H", "4c", 0, 0.4522, 0.25], ["B", "4c", 0, 0.6762, 0.25], ["O", "8g", 0.1209, 0.7793, 0.25]], "relaxed_in": "r²SCAN", "before_relaxation": {"source": "a calculated one from the Alexandria database", "space_group": "Cmcm", "cell": {"a": 10.144, "b": 5.739, "c": 4.923}, "sites": [["Na", "8g", 0.159, 0.1834, 0.25], ["H", "4c", 0, 0.4618, 0.25], ["B", "4c", 0, 0.6814, 0.25], ["O", "8g", 0.121, 0.7831, 0.25]]}}, "values": {"formation_energy_eV_per_atom": -1.685, "energy_above_hull_meV_per_atom": 72, "cohesive_energy_eV_per_atom": 4.41, "band_gap_eV": 5.21, "gap_is_direct": false, "least_direct_gap_eV": 5.27, "density_g_per_cm3": 2.19, "volume_Å3_per_atom": 11.33, "magnetic_order": "none", "dimensions_of_bonding": 3, "is_polar": false, "nearest_neighbours_Å": {"H–B": 1.25, "B–O": 1.35, "Na–H": 2.19}, "neighbours": {"Na": "1 H at 2.19 Å and 4 O (1 at 2.28, 1 at 2.30 and 2 at 2.45 Å) [distorted NaHO₄ trigonal bipyramid]", "H": "1 B at 1.25 Å and 2 Na at 2.19 Å", "B": "1 H at 1.25 Å and 2 O at 1.35 Å (O–B–O 129°)", "O": "1 B at 1.35 Å and 4 Na (1 at 2.28, 1 at 2.30 and 2 at 2.45 Å)"}, "shortest_distances_of_other_pairs_Å": {"Na–Na": 3.11}, "lowest_mixture_of_other_formulas": [{"formula": "Na4B2O5", "space_group": "C2/c", "share_of_atoms": 0.458, "formation_energy_eV_per_atom": -2.263, "structure_is_from": "the Materials Project"}, {"formula": "Na3BO3", "space_group": "P2_1/c", "share_of_atoms": 0.292, "formation_energy_eV_per_atom": -2.142, "structure_is_from": "the Materials Project"}, {"formula": "NaBH4", "space_group": "P4_2/nmc", "share_of_atoms": 0.25, "formation_energy_eV_per_atom": -0.383, "structure_is_from": "the Materials Project"}], "energy_above_that_mixture_meV_per_atom": 72}, "notes_on_the_results": {"notes": ["Through its 1 H and 4 O, Na shares edges with 4 Na, and corners with 5 Na (Na–H/O–Na 94 to 160°) and 5 B. Through its 1 H and 2 O, B shares corners with 10 Na.", "No moments survive from a start with parallel spins.", "The band gap is indirect, from a point near k = (0, 0, 0.22) to a point near k = (0, 0.4, 0). The least direct gap lies at a point near k = (0, 0.37, 0). Here k is in the reciprocal axes of the conventional cell."]}, "run_times": {"relaxation_and_ground_state": ["The learned potential PET-MAD, first guess at the structure, which DFT may not use (12 atoms): 13 s on 4 vCPUs (Intel Xeon).", "r²SCAN single point, 2 runs (12 atoms): 6 s (72 k-points, spin-polarised) and 10 s (300 k-points) on 4 vCPUs (Intel Xeon).", "r²SCAN relaxation (12 atoms, 72 k-points, 7 steps): 11 s on 4 vCPUs (Intel Xeon).", "r²SCAN single point with band energies, 2 runs (12 atoms, 72 k-points): 10 s (bands at 22 k-points) and 11 s (bands at 85 k-points) on 4 vCPUs (Intel Xeon).", "Together these used 4.1 vCPU-minutes."]}}